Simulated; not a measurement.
{"formula": "Ba4Cu3Ag", "space_group": "Pmm2", "property": "orbital make-up of the electronic states", "method": {"name": "r²SCAN, with Löwdin's projections of the states", "program": "our DFT code", "known_error": "In our tests on 61 crystals, our DFT code and VASP agreed within 0.05 eV on a centre and 1 point on a share nine times in ten, but another choice of orbitals often changes a share by 10 to 60% of itself, and typically moves a centre by 0.1 eV, or by 0.3 for an early metal's d and 0.7 for a metal's p."}, "notes": ["Our DFT code projects the states on free atoms' orbitals, made orthogonal by Löwdin's method, and our own script averages over energy, so counts and shares are approximate.", "A shell's centre is the mean energy of the middle 80% of its filled states, over all its element's atoms, and its marks are the means around their 10% and 90% points. Its count includes its share of the bonds, so a formally empty shell has one too.", "Energies are from the Fermi level, and states are counted down to −12 eV, or −17 for Ba 5p. A shell may have gaps between its marks, so its centre is a mean and needn't be a level. Weight in a distant band can pull a mark far out, and the centre too.", "Densities of states are of both spins, and are converged to about 5%, except beside narrow peaks and in dips. Those at the Fermi level are averaged over about 0.1 eV, so beside a steep edge they take in its tail.", "The rest of the states lies in shells that aren't named, such as most elements' outer s, or in no orbital, as between the atoms. Most metals' empty p shells aren't projected on, so their neighbours' counts and shares take in part of that weight.", "The empty d shell of Ba is projected on for the shares, and not for the counts.", "The d shell of Ba is wide enough to take in part of the neighbours' states, so its weight at the Fermi level can be too high.", "These states are calculated without spin–orbit coupling, which would split Ba 5p."], "structure": {"cell": {"a": 4.574, "b": 4.542, "c": 13.356}, "sites": [["Ba", "1a", 0, 0, 0], ["Ba", "1b", 0, 0.5, 0.4971], ["Ba", "1c", 0.5, 0, 0.728], ["Ba", "1d", 0.5, 0.5, 0.2351], ["Cu", "1a", 0, 0, 0.3265], ["Cu", "1b", 0, 0.5, 0.8118], ["Cu", "1c", 0.5, 0, 0.4063], ["Ag", "1d", 0.5, 0.5, 0.9171]], "relaxed_in": "r²SCAN", "starting_structure": "a calculated one from the Alexandria database"}, "values": {"filled_shells": {"Ba 5p": {"electrons_per_atom": 6.0, "centre_eV": -14.4, "lower_mark_eV": -14.6, "upper_mark_eV": -14.2}, "Cu 3d": {"electrons_per_atom": 9.9, "centre_eV": -2.81, "lower_mark_eV": -3.3, "upper_mark_eV": -2.4}, "Ag 4d": {"electrons_per_atom": 9.9, "centre_eV": -5.14, "lower_mark_eV": -5.4, "upper_mark_eV": -4.8}}, "states_at_the_fermi_level_per_eV_per_atom": 0.74, "mean_states_per_eV_per_atom_in_ranges_from_the_fermi_level": {"−1.5 to 0 eV": 0.46, "−0.3 to 0 eV": 0.64, "0 to 0.3 eV": 0.77, "0 to 1.5 eV": 1.26}, "shares_at_the_fermi_level_percent": {"Ba 5d": 66, "Cu 3d": 3, "Ag 4d": 1, "the rest": 31}, "states_at_the_fermi_level_per_eV_per_atom_of_its_element": {"Ba 5d": 0.97, "Cu 3d": 0.057, "Ag 4d": 0.032}}, "ground_state": {"method": "r²SCAN", "program": "our DFT code", "energy_above_hull_meV_per_atom": 56, "magnetic_order": "none"}, "notes_on_the_results": {"notes": ["Within 1.5 eV of the Fermi level the density of states, per eV and atom and averaged over about 0.1 eV, is highest (1.75) at +1.05 eV. Within 1.5 eV of the Fermi level it is lowest (0.093) at −1.10 eV."]}, "run_times": {"this_property": ["Our DFT code, r²SCAN single point with density of states, 2 runs (8 atoms, 192 k-points, 1,050-point k-mesh for the density of states): 52 s each on 16 vCPUs (AMD EPYC).", "Of these, the runs added for the analysis of the shells (methods run: r²SCAN) used 14 vCPU-minutes.", "Of these, the runs added for the analysis of the Fermi level (methods run: r²SCAN) used 14 vCPU-minutes.", "A calculation may also rest on runs that weren't added for it."]}}